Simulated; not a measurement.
{"formula": "Ca5Au2Bi", "space_group": "I4/mcm", "property": "electric field gradients and quadrupole couplings", "method": {"name": "r²SCAN", "program": "dft", "known_error": "These runs use the DFT code's usual PAW data, as the ground state did."}, "notes": ["Spin–orbit coupling is left out, which can move the gradients at and beside Au and Bi. In our tests it moved some heavy elements' by next to nothing, and Bi's in Bi₂Se₃ by over half.", "The gradients are those of the magnetic state, whose order, uneven filling of the orbitals or slight distortion can give a site a gradient or an asymmetry that the structure's symmetry forbids. Where it makes a site's atoms differ, the largest is given. An NQR line leaves out the hyperfine field of that order, which would split it."], "caution": "Some of these results are doubtful; see the notes after them.", "values": {"sites": {"Ca1": {"Vzz_1e21_V_per_m2": 2.38, "asymmetry": 0.0, "isotope": "43Ca", "quadrupole_coupling_size_MHz": 2.34, "highest_NQR_line_MHz": 0.502}, "Ca2": {"Vzz_1e21_V_per_m2": 1.0, "asymmetry": 0.7, "isotope": "43Ca", "quadrupole_coupling_size_MHz": 0.985, "highest_NQR_line_MHz": 0.2}, "Au": {"Vzz_1e21_V_per_m2": -10.4, "asymmetry": 0.13, "isotope": "197Au", "quadrupole_coupling_size_MHz": 137, "highest_NQR_line_MHz": 68.8}, "Bi": {"Vzz_1e21_V_per_m2": 0.84, "asymmetry": 0.0, "Vzz_axis": "along c (towards a neighbouring Ca)", "isotope": "209Bi", "quadrupole_coupling_size_MHz": 8.62, "highest_NQR_line_MHz": 1.44}}}, "structure": {"cell": {"a": 8.026, "c": 14.677}, "sites": [["Ca", "4c", 0, 0, 0], ["Ca", "16l", 0.1687, 0.6687, 0.1369], ["Au", "8h", 0.3726, 0.8726, 0], ["Bi", "4a", 0, 0, 0.25]], "relaxed_in": "r²SCAN", "starting_structure": "a calculated one, made by putting other elements into a structure from the Materials Project or the Crystallography Open Database and relaxing it with the learned potential PET-OMat"}, "ground_state": {"method": "r²SCAN", "program": "dft", "energy_above_hull_meV_per_atom": 19, "magnetic_order": "ferromagnetic"}, "notes_on_the_results": {"notes": ["The gradients are for atoms at rest. Vzz is the tensor's principal value of largest size. A coupling is the size of eQVzz/h, for the isotope's tabulated quadrupole moment Q (Stone, IAEA, INDC(NDS)-0833, 2021, and for Bi arXiv:2503.19488). A site's number counts its element's sites in the structure's order.", "At Bi, a coarser mesh of k-points changes the gradient by 7%.", "By Löwdin's projections in the DFT code, Bi's p orbital along the axis of Vzz holds 1.41 electrons, and the two across it 1.43 each on average. These counts move charge from anions to cations, so they compare only between sites with like neighbours, and to about 0.03 electron. In our tests an imbalance of under 0.2 electron followed the gradient poorly.", "The gradient at Au is less sure than the known error says. Those of linear gold(I) were 11 to 38% too small, and those of square-planar gold(III) up to 1.9 mm/s off, most of all where the measured one is near zero.", "At Ca1, Ca2 and Au, a coarser mesh of k-points may change the gradient by up to a quarter, or by 0.04 × 10²¹ V/m² where it is small.", "The remaining notes are on the crystal's structure and ground state.", "DFT often gives a metal weak moments that the real one lacks, so this one's may not be real."]}, "run_times": {"this_property": ["r²SCAN single point with electric field gradients (16 atoms, 432 k-points, spin-polarised): 85 s on 16 vCPUs (Intel Xeon).", "r²SCAN single point with electric field gradients on a coarser k-mesh as a check (16 atoms, 200 k-points, spin-polarised): 5.6 min on 4 vCPUs (Intel Xeon).", "r²SCAN single point (16 atoms, 200 k-points, spin-polarised): 57 s on 16 vCPUs (AMD EPYC).", "Together these used 60 vCPU-minutes."]}}